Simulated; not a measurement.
{"formula": "NbMnFeGa", "space_group": "F-43m", "property": "orbital make-up of the electronic states", "method": {"name": "r²SCAN, with Löwdin's projections of the states", "program": "our DFT code", "known_error": "In our tests on 61 crystals, our DFT code and VASP agreed within 0.05 eV on a centre and 1 point on a share nine times in ten, but another choice of orbitals often changes a share by 10 to 60% of itself, and typically moves a centre by 0.1 eV, or by 0.3 for an early metal's d and 0.7 for a metal's p."}, "notes": ["Our DFT code projects the states on free atoms' orbitals, made orthogonal by Löwdin's method, and our own script averages over energy, so counts and shares are approximate.", "A shell's centre is the mean energy of the middle 80% of its filled states, over all its element's atoms, and its marks are the means around their 10% and 90% points. Its count includes its share of the bonds, so a formally empty shell has one too.", "Energies are from the Fermi level, and states are counted down to −12 eV, or −17 for Nb 4d, Ga 4s and Ga 4p. A shell may have gaps between its marks, so its centre is a mean and needn't be a level. Weight in a distant band can pull a mark far out, and the centre too.", "Densities of states are of both spins, and are converged to about 5%, except beside narrow peaks and in dips. Those at the Fermi level are averaged over about 0.1 eV, so beside a steep edge they take in its tail.", "The rest of the states lies in shells that aren't named, such as most elements' outer s, or in no orbital, as between the atoms. Most metals' empty p shells aren't projected on, so their neighbours' counts and shares take in part of that weight.", "The remaining notes are on the crystal's structure and ground state.", "r²SCAN puts the magnetic metals Cr, Fe and Co too low in energy beside many of their compounds, so one that has been made can seem unstable, most of all where that element is among its competing phases.", "r²SCAN can give a metal moments that are too large, or that the real one lacks, and can choose the wrong order."], "structure": {"cell": {"a": 6.123}, "sites": [["Nb", "4a", 0, 0, 0], ["Mn", "4c", 0.25, 0.25, 0.25], ["Fe", "4d", 0.75, 0.75, 0.75], ["Ga", "4b", 0.5, 0.5, 0.5]], "relaxed_in": "r²SCAN", "starting_structure": "a calculated one from the Open Quantum Materials Database"}, "values": {"filled_shells": {"Nb 4d": {"electrons_per_atom": 4.5, "centre_eV": -2.59, "lower_mark_eV": -5.3, "upper_mark_eV": -0.8}, "Mn 3d": {"electrons_per_atom": 5.6, "centre_eV": -2.91, "lower_mark_eV": -4.4, "upper_mark_eV": -1.0}, "Fe 3d": {"electrons_per_atom": 6.7, "centre_eV": -2.65, "lower_mark_eV": -4.2, "upper_mark_eV": -0.6}, "Ga 4s": {"electrons_per_atom": 1.2, "centre_eV": -7.63, "lower_mark_eV": -8.9, "upper_mark_eV": -3.6}, "Ga 4p": {"electrons_per_atom": 2.8, "centre_eV": -3.34, "lower_mark_eV": -5.5, "upper_mark_eV": -0.9}}, "states_at_the_fermi_level_per_eV_per_atom": 0.3, "mean_states_per_eV_per_atom_in_ranges_from_the_fermi_level": {"−1.5 to 0 eV": 0.74, "−0.3 to 0 eV": 0.66, "0 to 0.3 eV": 0.27, "0 to 1.5 eV": 0.7}, "shares_at_the_fermi_level_percent": {"Fe 3d": 42, "Nb 4d": 27, "Mn 3d": 15, "Ga 4p": 9, "Ga 4s": 1, "the rest": 7}, "states_at_the_fermi_level_per_eV_per_atom_of_its_element": {"Nb 4d": 0.33, "Mn 3d": 0.18, "Fe 3d": 0.51, "Ga 4s": 0.009, "Ga 4p": 0.11}}, "ground_state": {"method": "r²SCAN", "program": "our DFT code", "energy_above_hull_meV_per_atom": 104, "magnetic_order": "ferrimagnetic"}, "notes_on_the_results": {"notes": ["Within 1.5 eV of the Fermi level the density of states, per eV and atom and averaged over about 0.1 eV, is highest (1.17) at +0.65 eV. Within 1.5 eV of the Fermi level it is lowest (0.24) at +0.10 eV."]}, "run_times": {"this_property": ["Our DFT code, r²SCAN single point with density of states (4 atoms, 10×10×10 k-mesh, 19×19×19 k-mesh for the density of states, spin-polarised): 52 s on 4 vCPUs (AMD EPYC)."]}}